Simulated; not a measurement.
{"title": "P in place of Ge, by its depth in Ge(001)-2×1", "sort": "surface segregation", "process": "epitaxy on Ge from the vapour, or its doping, pretreatment or contamination", "equation": "P (deep) + Ge (shallow) → P (shallow) + Ge (deep)", "surface": "Ge(001)-2×1: rows of dimers, four to a cell. It is clean.", "series": [{"series": "surface segregation, as the crystal changes (dopant: P; face: (001)-2×1; cover: none)", "what_changes": "the crystal", "here": "Ge, in a cell of four dimers"}, {"series": "surface segregation, as the dopant changes (crystal: Ge; face: (001)-2×1; cover: none; in a cell of four dimers)", "what_changes": "the dopant", "here": "P"}, {"series": "surface segregation, as the face changes (dopant: P; crystal: Ge; cover: none)", "what_changes": "the face", "here": "(001)-2×1, in a cell of four dimers"}, {"series": "surface segregation, as the cover changes (dopant: P; crystal: Ge; face: (001)-2×1; in a cell of four dimers)", "what_changes": "the cover", "here": "none"}, {"series": "surface segregation, as the strain changes (dopant: P; crystal: Ge; face: (001)-2×1; cover: none; in a cell of four dimers)", "what_changes": "the strain", "here": "none"}], "method": {"slab": "The slab has 14 atomic layers, and was built at the bulk's r²SCAN+rVV10 lattice constants. Its lowest two layers are held, as is the underside's ending of H. The top's reconstruction and cover were chosen, and weren't tested against others. The dopant was relaxed from the lattice's sites. No other form, such as an interstitial, was searched for. For this record DFT relaxed all but the 32 held atoms of the slab's 128 (Ge₁₁₁PH₁₆), in a periodic cell of 11.31 by 11.31 Å at 90° (1.28 nm²) that is 32.5 Å high.", "dft": "Plane-wave PAW DFT in our DFT code, with a cutoff of 510 eV (around which the plane waves fade out), a 2×2 mesh of k-points shifted from Γ by 0.5 and 0.5 of a step, Gaussian smearing of 0.02 eV and a dipole correction. Structures were converged on r²SCAN+rVV10's own forces, to 0.03 eV/Å unless a doubt says otherwise, by our optimiser, in which a learned potential only chooses the next point. Each energy is then a single point with a search for lower electronic states, magnetic ones included. The values in HSE06-D3(BJ), rev-vdW-DF2 and RPBE are such single points on r²SCAN+rVV10's structures, and not those methods' own minima or saddles. RPBE has no dispersion term, so can put a state that dispersion binds, as it does a large adsorbed molecule, far too high.", "search": "Each slab was relaxed by DFT from the built lattice, with no search for rebuilt forms, so a lower form may exist."}, "known_errors": ["This sort of step missed our check against measurements. Against 6 measured segregation enthalpies on Si(001) and Ge(001), r²SCAN+rVV10 was off by 0.29 eV on average (53% of their mean size), and too low in 4. On the same structures the error was 0.30 eV (53%) in HSE06-D3(BJ), 0.26 eV (47%) in rev-vdW-DF2, 0.28 eV (51%) in RPBE. Of 9 differences over 0.3 eV between those cases, r²SCAN+rVV10 had the right sign in 8, and was off by 0.39 eV (72%) on average. The references are all one laboratory's, from growth that may not have reached equilibrium, and no compound was checked.", "On our structures, mostly of non-metals, VASP's single points repeated 133 of r²SCAN+rVV10's barriers to 0.008 eV on average (1% of their mean size), and 159 reaction energies to 0.012 eV (1%). A finer k-mesh moved such values by under 0.01 eV on average (under 1%), and by 0.17 eV at most.", "Segregation energies can depend more on the k-mesh than that average, where the dopant gives a carrier. A dopant can also give its carrier to the surface's own states, and its energy then needn't have levelled off by the deep reference's layer.", "Energies are electronic ones, extrapolated to no smearing, with no zero-point, thermal or entropy terms and no spin–orbit coupling. They hold for this slab and coverage, and the slab's size wasn't varied for this case."], "values": [{"quantity": "segregation energy to the top atomic layer", "definition": "The neutral slab's energy with the P atom there, less that with it in the ninth atomic layer, so it's negative where the shallower site is favoured. There is one P atom to 128 Å² of the face, so neither state is the dilute bulk's.", "eV": {"r²SCAN+rVV10": -0.83, "HSE06-D3(BJ)": -0.81, "rev-vdW-DF2": -0.58, "RPBE": -0.6}, "agreement": "The slab's 3 methods with dispersion agree on the sign, and span 0.25 eV, or 30% of r²SCAN+rVV10's value. RPBE, without dispersion, has the same sign as r²SCAN+rVV10."}, {"quantity": "segregation energy to the second atomic layer", "definition": "As for the value before, at this site.", "eV": {"r²SCAN+rVV10": -0.57, "HSE06-D3(BJ)": -0.61, "rev-vdW-DF2": -0.48, "RPBE": -0.49}, "agreement": "The slab's 3 methods with dispersion agree on the sign, and span 0.13 eV, or 23% of r²SCAN+rVV10's value. RPBE, without dispersion, has the same sign as r²SCAN+rVV10."}, {"quantity": "segregation energy to the third atomic layer (between the dimer rows)", "definition": "As for the value before, at this site.", "eV": {"r²SCAN+rVV10": -0.15, "HSE06-D3(BJ)": -0.18, "rev-vdW-DF2": -0.11, "RPBE": -0.11}, "agreement": "The slab's 3 methods with dispersion agree on the sign, and span 0.07 eV, or 47% of r²SCAN+rVV10's value. RPBE, without dispersion, has the same sign as r²SCAN+rVV10."}, {"quantity": "segregation energy to the third atomic layer (under a dimer row)", "definition": "As for the value before, at this site.", "eV": {"r²SCAN+rVV10": -0.64, "HSE06-D3(BJ)": -0.69, "rev-vdW-DF2": -0.55, "RPBE": -0.56}, "agreement": "The slab's 3 methods with dispersion agree on the sign, and span 0.14 eV, or 22% of r²SCAN+rVV10's value. RPBE, without dispersion, has the same sign as r²SCAN+rVV10."}, {"quantity": "segregation energy to the fourth atomic layer (between the dimer rows)", "definition": "As for the value before, at this site.", "eV": {"r²SCAN+rVV10": -0.16, "HSE06-D3(BJ)": -0.18, "rev-vdW-DF2": -0.12, "RPBE": -0.12}, "agreement": "The slab's 3 methods with dispersion agree on the sign, and span 0.06 eV, or 38% of r²SCAN+rVV10's value. RPBE, without dispersion, has the same sign as r²SCAN+rVV10."}, {"quantity": "segregation energy to the fourth atomic layer (under a dimer row)", "definition": "As for the value before, at this site.", "eV": {"r²SCAN+rVV10": -0.54, "HSE06-D3(BJ)": -0.58, "rev-vdW-DF2": -0.44, "RPBE": -0.44}, "agreement": "The slab's 3 methods with dispersion agree on the sign, and span 0.14 eV, or 26% of r²SCAN+rVV10's value. RPBE, without dispersion, has the same sign as r²SCAN+rVV10."}, {"quantity": "segregation energy to the sixth atomic layer", "definition": "As for the value before, at this site.", "eV": {"r²SCAN+rVV10": -0.18, "HSE06-D3(BJ)": -0.2, "rev-vdW-DF2": -0.13, "RPBE": -0.13}, "agreement": "The slab's 3 methods with dispersion agree on the sign, and span 0.07 eV, or 39% of r²SCAN+rVV10's value. RPBE, without dispersion, has the same sign as r²SCAN+rVV10."}], "notes": ["In HSE06-D3(BJ) the total moment of 8 of the states doesn't fit the number of electrons, since levels are partly filled over the k-points. A state with a gap may lie lower in that method."], "states": {"about": "All of these are r²SCAN+rVV10's, unless a key names another method. An atom's number is its place in the cell, and a bonded neighbour is any atom within about 1.3 times the sum of the covalent radii, which at a saddle can be a mere contact. Bader's charges are left out where their basins were doubtful, and on a slab with covalent bonds between like atoms, where their signs can mislead. Löwdin's are on another scale, and are too positive by the electrons that their orbitals miss, as their mean shows. A slab's gap and edges are those of the whole thin slab at its k-points, surface states and underside included, so they aren't the material's own. Those points omit Γ, so they can overstate even the slab's gap, and serve only to compare states. The dipole is the whole cell's, and is positive where its positive end is on top.", "each": [{"state": "P in the top atomic layer", "formula": "Ge₁₁₁PH₁₆", "forms_relaxed_by_dft": 2, "bonded_neighbours_Å": {"P6": "Ge8 2.35, Ge13 2.39, Ge12 2.39"}, "loewdin_charges_e": {"P6": -0.09, "mean of all atoms": 0.03}, "gap_eV": {"r²SCAN+rVV10": 0.0, "HSE06-D3(BJ)": 0.0}, "dipole_e_Å": -0.1, "positions_Å": "P6 6.20 6.20 25.21; Ge8 7.82 7.82 24.66; Ge12 7.10 4.39 23.92; Ge13 4.39 7.10 23.92"}, {"state": "P in the second atomic layer", "formula": "Ge₁₁₁PH₁₆", "forms_relaxed_by_dft": 2, "bonded_neighbours_Å": {"P12": "Ge6 2.36, Ge22 2.39, Ge20 2.43, Ge4 2.49"}, "loewdin_charges_e": {"P12": 0.05, "mean of all atoms": 0.03}, "gap_eV": {"r²SCAN+rVV10": 0.0, "HSE06-D3(BJ)": 0.0}, "dipole_e_Å": -0.11, "positions_Å": "Ge4 8.79 3.35 25.48; Ge6 6.34 6.37 24.64; P12 7.20 4.34 23.83; Ge20 5.67 2.86 22.65; Ge22 8.53 5.66 22.35"}, {"state": "P in the third atomic layer (between the dimer rows)", "formula": "Ge₁₁₁PH₁₆", "forms_relaxed_by_dft": 2, "bonded_neighbours_Å": {"P20": "Ge27 2.43, Ge26 2.43, Ge12 2.44, Ge9 2.44"}, "loewdin_charges_e": {"P20": 0.09, "mean of all atoms": 0.03}, "gap_eV": {"r²SCAN+rVV10": 0.0, "HSE06-D3(BJ)": 0.0}, "dipole_e_Å": -0.17, "positions_Å": "Ge9 4.12 1.46 23.93; Ge12 7.20 4.20 23.93; P20 5.66 2.83 22.62; Ge26 7.05 1.40 21.24; Ge27 4.26 4.25 21.24"}, {"state": "P in the third atomic layer (under a dimer row)", "formula": "Ge₁₁₁PH₁₆", "forms_relaxed_by_dft": 2, "bonded_neighbours_Å": {"P22": "Ge30 2.36, Ge28 2.36, Ge14 2.41, Ge12 2.41"}, "loewdin_charges_e": {"P22": 0.08, "mean of all atoms": 0.03}, "gap_eV": {"r²SCAN+rVV10": 0.0, "HSE06-D3(BJ)": 0.0}, "dipole_e_Å": -0.15, "positions_Å": "Ge12 7.26 4.30 23.87; Ge14 9.71 7.02 23.87; P22 8.49 5.66 22.30; Ge28 9.88 4.25 21.02; Ge30 7.09 7.06 21.02"}, {"state": "P in the fourth atomic layer (between the dimer rows)", "formula": "Ge₁₁₁PH₁₆", "forms_relaxed_by_dft": 2, "bonded_neighbours_Å": {"P27": "Ge38 2.43, Ge35 2.43, Ge21 2.45, Ge20 2.45"}, "loewdin_charges_e": {"P27": 0.06, "mean of all atoms": 0.03}, "gap_eV": {"r²SCAN+rVV10": 0.0, "HSE06-D3(BJ)": 0.0}, "dipole_e_Å": -0.24, "positions_Å": "Ge20 5.63 2.85 22.65; Ge21 2.85 5.63 22.65; P27 4.26 4.26 21.20; Ge35 2.89 2.89 19.72; Ge38 5.62 5.62 19.72"}, {"state": "P in the fourth atomic layer (under a dimer row)", "formula": "Ge₁₁₁PH₁₆", "forms_relaxed_by_dft": 2, "bonded_neighbours_Å": {"P30": "Ge38 2.39, Ge22 2.39, Ge24 2.39, Ge40 2.39"}, "loewdin_charges_e": {"P30": 0.07, "mean of all atoms": 0.03}, "gap_eV": {"r²SCAN+rVV10": 0.0, "HSE06-D3(BJ)": 0.0}, "dipole_e_Å": -0.22, "positions_Å": "Ge22 8.46 5.69 22.37; Ge24 5.69 8.47 22.37; P30 7.07 7.08 21.00; Ge38 5.66 5.65 19.71; Ge40 8.51 8.51 19.73"}, {"state": "P in the sixth atomic layer", "formula": "Ge₁₁₁PH₁₆", "forms_relaxed_by_dft": 2, "bonded_neighbours_Å": {"P44": "Ge52 2.40, Ge38 2.42, Ge36 2.42, Ge54 2.43"}, "loewdin_charges_e": {"P44": 0.07, "mean of all atoms": 0.03}, "gap_eV": {"r²SCAN+rVV10": 0.0, "HSE06-D3(BJ)": 0.0}, "dipole_e_Å": -0.39, "positions_Å": "Ge36 8.42 2.80 19.70; Ge38 5.66 5.62 19.69; P44 7.05 4.22 18.28; Ge52 5.68 2.84 16.87; Ge54 8.47 5.64 16.92"}, {"state": "P in the ninth atomic layer", "formula": "Ge₁₁₁PH₁₆", "forms_relaxed_by_dft": 2, "bonded_neighbours_Å": {"P70": "Ge77 2.42, Ge76 2.42, Ge59 2.42, Ge62 2.43"}, "loewdin_charges_e": {"P70": 0.07, "mean of all atoms": 0.03}, "gap_eV": {"r²SCAN+rVV10": 0.0, "HSE06-D3(BJ)": 0.0}, "dipole_e_Å": -0.59, "positions_Å": "Ge59 4.26 4.26 15.43; Ge62 7.05 7.05 15.47; P70 5.66 5.66 14.04; Ge76 7.06 4.26 12.66; Ge77 4.26 7.06 12.66"}]}, "run_times": ["r²SCAN+rVV10 relaxation in our DFT code, with the learned potential PET-MAD choosing the steps, 16 runs (128 atoms): 294 to 1,810 s each on 32 vCPUs (AMD EPYC, AMD EPYC 9755, Intel Xeon).", "r²SCAN+rVV10 single point in our DFT code, with a search for lower electronic states, 16 runs (128 atoms): 161 to 743 s each on 32 vCPUs (AMD EPYC, AMD EPYC 9755, Intel Xeon).", "rev-vdW-DF2 single point in our DFT code, with a search for lower electronic states, 8 runs (128 atoms): 130 to 363 s each on 32 vCPUs (AMD EPYC, AMD EPYC 9755, Intel Xeon).", "RPBE single point in our DFT code, with a search for lower electronic states, 8 runs (128 atoms): 128 to 868 s each on 32 vCPUs (AMD EPYC, AMD EPYC 9755, Intel Xeon).", "HSE06-D3(BJ) single point in our DFT code, with a search for lower electronic states, 8 runs (128 atoms): 522 to 1,719 s each on 60 vCPUs (Intel Xeon)."]}